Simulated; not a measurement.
{"formula": "LaCu3Zn2", "space_group": "P6/mmm", "property": "optical response and colour of a metal", "method": {"name": "r²SCAN", "program": "dft", "known_error": "In our tests on 21 metals, its reflectance near 633 nm missed the measured one by 4 percentage points in the median, but by 19 to 28 in copper, TiN and AuAl₂, and in an earlier test by 38 in VN."}, "notes": ["The spectrum is that of independent particles, without local fields or spin–orbit coupling. The free electrons' damping isn't calculated, but taken as 0.1 eV. The transitions between bands are smeared by 0.1 eV, and their lifetimes, which would smooth peaks and dips, are left out.", "A reflectance is a flat surface's at normal incidence, and the colour is that of its mirror reflection in daylight. They and ε are means over polarisations. The film is free-standing and has that mean ε, and the sunlight is AM1.5G. The sphere is far smaller than the wavelength, and a value for a range is a mean over photon energy.", "r²SCAN puts the filled d bands of Cu too high, so any transitions from them begin too low, in a true metal by some tenths of an eV. r²SCAN misplaces the f levels of La, so the transitions from or to them are unreliable.", "The lowest plasmon is taken as the first energy at which ε₁ rises through zero with an ε₂ under 2, or under 5 if that zero is sharp. The strongest peak of energy loss can lie far higher. Over 8 eV ε₁ often grazes zero, so the plasmon can be many eV wide, and another zero could have counted. Its energy hasn't been tested against measurement."], "caution": "The crystal's structure or ground state is in some doubt; see the notes after the results.", "structure": {"cell": {"a": 5.335, "c": 4.012}, "sites": [["La", "1a", 0, 0, 0], ["Cu", "3g", 0.5, 0, 0.5], ["Zn", "2c", "1/3", "2/3", 0]], "relaxed_in": "r²SCAN", "starting_structure": "a calculated one from the Alexandria database"}, "values": {"unscreened_plasma_energy_of_free_electrons_eV": 5.14, "least_unscreened_plasma_energy_over_polarisations_eV": 4.09, "polarisation_of_plasmon_and_onset": "along c", "lowest_plasmon_eV": 12.23, "interband_onset_eV": null, "reflectance_percent": {"450 nm": 49, "550 nm": 55, "633 nm": 68, "650 nm": 71}, "permittivity_at_633_nm": {"ε1": -9.6, "ε2": 9.2}, "interband_ε2": {"0.5 eV": 100, "0.75 eV": 53, "1 eV": 43, "1.25 eV": 33, "1.5 eV": 20, "2 eV": 8.8, "3 eV": 12, "5 eV": 7.8}, "plasmonic_quality_−ε1/ε2_at_633_nm": 1.0, "colour_CIELAB": {"L*": 81, "a*": 5, "b*": 8, "C*": 10}, "sunlight_absorbed_by_an_opaque_piece_percent": 30, "daylight_through_a_10_nm_film_percent": 40, "width_of_hyperbolic_range_eV": 0.0, "absorption_of_a_small_sphere_in_water_um2_per_um3": {"400 to 700 nm": 25, "700 to 1350 nm": 3.0}, "mean_interband_ε2_from_800_to_2500_nm": 45}, "ground_state": {"method": "r²SCAN", "program": "dft", "energy_above_hull_meV_per_atom": 34, "magnetic_order": "none"}, "notes_on_the_results": {"notes": ["The free electrons' plasma energy is 5.14 eV (4.1 across c and 6.8 along c). The plasmon is given for light polarised along c, where the crystal conducts best. That polarisation's ε₁ first rises through zero at 3.66 eV, but with an ε₂ of 5.4 that is too damped to count as a plasmon. The lowest zero that is sharp, or has little loss, is the plasmon at 12.23 eV.", "Up to 8 eV, the mean ε₂ of the transitions between bands has local peaks of 12 at 3.0 eV and 9.2 at 4.7 eV. For light polarised along c, the ε₂ of the transitions between bands is already over 1 at 0.3 eV, the lowest energy that is looked at, so no onset is given. A clear window, in which it stays under 1 just above the plasmon, is looked for only where the plasmon lies under 5 eV.", "At 633 nm, by axis, ε is −8.2 + 10i across c and −13 + 7.8i along c. Depending on the polarisation, it reflects 64% across c and 76% along c, a contrast of 13 points by the unrounded values.", "Between 0.5 and 5 eV, a small sphere of it in water absorbs with its most prominent peak at 3.66 eV, where its cross-section for each volume is 53 μm² per μm³ and ε is −2.4 + 7.1i for the polarisation that absorbs most. By 5 eV that cross-section has risen further, to 71. The sphere's plasmon needs ε₁ near −3.5 and a small ε₂.", "From 3.66 eV to 4.01 eV, ε₁ is negative for one polarisation and positive for another, and that is the widest of several such stretches. But to count as hyperbolic it has to be larger in size than ε₂ in both, and no such range is 0.05 eV wide. Within that stretch it comes nearest at 3.77 eV, where ε is −1.5 + 6.9i across c and 1.3 + 5.5i along c.", "The remaining notes are on the crystal's structure and ground state.", "Another structure of this formula, one built by analogy with a form of LaCu₃Al₂, in space group Cmmm, lies 34 meV per atom below the crystal."]}, "run_times": {"this_property": ["r²SCAN single point with independent-particle optics (6 atoms, 704 k-points, 91 bands, k·p interpolation between the k-points): 67 s on 4 vCPUs (Intel Xeon)."]}}